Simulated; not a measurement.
{"formula": "Ti2VIr", "space_group": "P4_2/mmc", "property": "electric field gradients and quadrupole couplings", "method": {"name": "r²SCAN", "program": "dft", "known_error": "These runs use the DFT code's usual PAW data, as the ground state did."}, "notes": ["The gradients are for atoms at rest. Vzz is the tensor's principal value of largest size. A coupling is the size of eQVzz/h, for the isotope's tabulated quadrupole moment Q (Stone, IAEA, INDC(NDS)-0833, 2021).", "Spin–orbit coupling is left out, which can move the gradients at and beside Ir. In our tests it moved some heavy elements' by next to nothing, and Bi's in Bi₂Se₃ by over half.", "The gradients are those of the magnetic state, whose order, uneven filling of the orbitals or slight distortion can give a site a gradient or an asymmetry that the structure's symmetry forbids. Where it makes a site's atoms differ, the largest is given. An NQR line leaves out the hyperfine field of that order, which would split it."], "caution": "Some of these results are doubtful; see the notes after them.", "values": {"sites": {"Ti": {"Vzz_1e21_V_per_m2": 5.45, "asymmetry": 0.17, "isotope": "49Ti", "quadrupole_coupling_size_MHz": 32.6, "highest_NQR_line_MHz": 6.96}, "V": {"Vzz_1e21_V_per_m2": 1.59, "asymmetry": 0.0, "isotope": "51V", "quadrupole_coupling_size_MHz": 2.01, "highest_NQR_line_MHz": 0.43}, "Ir": {"Vzz_1e21_V_per_m2": -4.24, "asymmetry": 0.65, "Vzz_axis": "at right angles to c", "isotope": "191Ir", "quadrupole_coupling_size_MHz": 83.7, "highest_NQR_line_MHz": 44.7}}}, "structure": {"cell": {"a": 4.962, "c": 4.824}, "sites": [["Ti", "4j", 0.2521, 0, 0], ["V", "2f", 0.5, 0.5, 0.25], ["Ir", "2c", 0, 0.5, 0]], "relaxed_in": "r²SCAN", "starting_structure": "a calculated one from the Open Quantum Materials Database"}, "ground_state": {"method": "r²SCAN", "program": "dft", "energy_above_hull_meV_per_atom": 78, "magnetic_order": "antiferromagnetic", "kind_of_order_is_decided_in_this_method": false}, "notes_on_the_results": {"notes": ["By Löwdin's projections in the DFT code, Ir's d orbitals hold 7.94 electrons, and dxy + dx²−y² − (dxz + dyz)/2 − dz² is +0.03, with z along the axis of Vzz. These counts move charge from anions to cations, so they compare only between sites with like neighbours, and to about 0.03 electron. A positive imbalance makes Vzz more positive, but uneven p orbitals, which aren't counted, often outweigh it.", "The gradient at Ir is less sure than the known error says.", "At Ti and V, a coarser mesh of k-points may change the gradient by up to a quarter, or by 0.04 × 10²¹ V/m² where it is small.", "The remaining notes are on the crystal's structure and ground state.", "The crystal lies 78 meV per atom above another structure of this formula, one from the Materials Project in space group Fm-3m.", "The magnetic order is undecided, since the lowest states are too close to rank with confidence. DFT often gives a metal weak moments that the real one lacks, so this one's may not be real."]}, "run_times": {"this_property": ["r²SCAN single point with electric field gradients (8 atoms, 3,380 k-points, spin-polarised): 80 s on 16 vCPUs (Intel Xeon).", "r²SCAN single point with electric field gradients on a coarser k-mesh as a check (8 atoms, 1,458 k-points, spin-polarised): 3.2 min on 4 vCPUs (Intel Xeon).", "r²SCAN single point (8 atoms, 686 k-points, spin-polarised): 35 s on 16 vCPUs (AMD EPYC).", "Together these used 44 vCPU-minutes."]}}